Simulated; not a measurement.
{"formula": "Fe3C", "space_group": "Pnma", "property": "the elastic constants, and the bulk, shear and Young's moduli", "method": {"name": "small strains, starting from the crystal as relaxed in rVV10", "program": "VASP 6.6.1", "run_in": "rVV10", "as_run": ["VASP strained the relaxed crystal, in rVV10."], "in_general": "The cell is strained slightly along each independent direction, its atoms are relaxed, and the elastic constants are read from the stresses, in the ground state's own method and magnetic order. The moduli are Hill's means for a dense polycrystal at 0 K. They say how a perfect crystal gives at first, and nothing of when it yields or breaks. Our DFT code, VASP or ABINIT gives the forces and stresses, and our own scripts fit the constants to them. Outside our DFT code they also relax the atoms, and they correct VASP's stress for its cutoff."}, "notes": ["VASP strained the relaxed crystal, in rVV10."], "caution": "Some of these results are doubtful; see the notes after them.", "values": {"bulk_modulus_in_GPa": 204, "shear_modulus_in_GPa": 64, "Young's_modulus_in_GPa": 174}, "structure": {"cell": {"a": 5.036, "b": 6.773, "c": 4.495}, "sites": [["Fe", "4c", 0.0362, 0.25, 0.1639], ["Fe", "8d", 0.1773, 0.0682, 0.6689], ["C", "4c", 0.3776, 0.25, 0.9363]], "relaxed_in": "rVV10", "starting_structure": "a measured one from the Crystallography Open Database"}, "notes_on_the_results": {"notes": ["Elastic constants in GPa (atoms relaxed under strains of about 2%, x along a and y in the plane of a and b): C₁₁ = 352, C₁₂ = 155, C₁₃ = 123, C₂₂ = 328, C₂₃ = 173, C₃₃ = 268, C₄₄ = 13.4, C₅₅ = 124, C₆₆ = 124.", "A polycrystal, by Hill's mean: bulk modulus 204 GPa, shear modulus 64.1 GPa, Young's modulus 174 GPa, Poisson's ratio 0.36. The crystal is so anisotropic that the mean is only a rough guide, since Reuss's and Voigt's bounds put the shear modulus between 42.9 and 85.4 GPa."]}, "run_times": {"this_calculation": ["The learned potential PET-OMat, finite-difference Hessian to precondition DFT's relaxation, 7 runs (16 atoms): 10 to 11 s each on 4 vCPUs (AMD EPYC), summing to 73 s.", "VASP, rVV10 relaxation in a fixed cell for the elastic constants, 7 runs (16 atoms, 1,404 k-points, spin-polarised): from 60 min (4 steps) to 3.9 h (5 steps) on 32 vCPUs, summing to 22 h.", "Together these used 717 vCPU-hours."]}}